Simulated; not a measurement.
{"material": "amorphous Hf₀.₉Ga₀.₁O₁.₄₂N₀.₃₅ on GaP", "family": "amorphous insulators on silicon, germanium and other cubic channels", "design": {"channel": "GaP", "host": "Hf", "guest": "Ga", "share": 0.1, "nitrogen": 0.2}, "what": "one cell of amorphous Hf₀.₉Ga₀.₁O₁.₄₂N₀.₃₅", "formula": "Ga4Hf35N14O55", "method": "Quenched from the melt with the learned potential PET-MAD, which also gave the vibrations, and relaxed with its cell in r²SCAN (our DFT code). The gap with vibrations is from one snapshot, so its difference from the gap at rest is noisy. A gap is at Γ. It passes over one filled level for every 20 anions, and up to as many empty ones that are spread over fewer than ten atoms. The optical permittivity is from r²SCAN in VASP.", "check_against_measurements": {"summary": "This method failed its check, against internal photoemission from one group on 12 channels and photoemission from seven groups on silicon. Between channels, a change in the insulator's conduction edge over the channel's valence edge was 0.68 eV off (root mean square), where 0.5 was allowed and predicting no change gives 0.70. A change of insulator was 0.69 eV off for electrons, against 0.64, and 0.87 for holes, against 0.92. Without silica, both were about twice as far off as predicting no change. Against internal photoemission, the conduction edges of insulators other than silica lay 0.5 eV too low on silicon, on average, and 0.5 eV too high on germanium. Barriers for holes were 0.7 eV too high on average, and Al₂O₃'s and HfO₂'s on silicon 0.9 to 2.3 eV too high. Nine of the alloy channels weren't compared, SiGe among them. The channel's gap, which the barrier for electrons subtracts, is unchecked, as are the density, the permittivity and the bonds.", "properties": {}}, "caveats": ["By our own rule, a cell is partly crystallised if its cations' strongest Bragg peak is over half a perfect crystal's. Glassy ones have 0.15 to 0.4 of it, and some lie between.", "The hybrid's gaps of these glasses can miss those of real films by about 2 eV either way. Silica's is 9.9 eV against a measured 8.9 (Afanas'ev and Stesmans, 2000)."], "quench_ps": 13.8, "partly_crystallised": false, "density_g_cm3": 8.978, "optical_permittivity_zz": 4.613, "gap_ev": {"r2scan": 3.535, "hse06": 4.387, "dielectric_dependent_pbe0": 4.862, "dielectric_dependent_pbe0_with_vibrations": 4.551}, "cations": {"Ga": {"anions_around": 4.0, "median_bond_angstrom": 1.866}, "Hf": {"anions_around": 6.229, "median_bond_angstrom": 2.118}}, "largest_force_left_ev_angstrom": 0.053, "structure_from_learned_potential": {"lattice_angstrom": [[11.2, 0.0, 0.0], [0.0, 11.2, 0.0], [0.0, 0.0, 11.2]], "sites_fractional": [["Hf", 0.7894, 0.6151, 0.2873], ["O", 0.8264, 0.831, 0.8677], ["O", 0.3333, 0.52, 0.9795], ["Hf", 0.8052, 0.4603, 0.011], ["Hf", 0.3247, 0.7935, 0.1646], ["O", 0.8109, 0.5689, 0.4638], ["O", 0.3355, 0.3428, 0.6332], ["Hf", 0.633, 0.3602, 0.2384], ["O", 0.6204, 0.1421, 0.7639], ["O", 0.4147, 0.6348, 0.1909], ["N", 0.5834, 0.7775, 0.4378], ["O", 0.9553, 0.2232, 0.1659], ["O", 0.1793, 0.5971, 0.52], ["N", 0.7519, 0.2963, 0.9458], ["Hf", 0.4789, 0.655, 0.3638], ["Ga", 0.7274, 0.7458, 0.5118], ["Hf", 0.1813, 0.6423, 0.6951], ["O", 0.8452, 0.0572, 0.4468], ["Hf", 0.8369, 0.6878, 0.752], ["Hf", 0.1785, 0.401, 0.528], ["O", 0.1694, 0.6618, 0.1213], ["Hf", 0.4683, 0.2108, 0.6991], ["Hf", 0.0371, 0.7498, 0.192], ["Hf", 0.3022, 0.1762, 0.9451], ["O", 0.3281, 0.1071, 0.7583], ["O", 0.0759, 0.2564, 0.5983], ["O", 0.3328, 0.9549, 0.5247], ["Hf", 0.4741, 0.3631, 0.4837], ["N", 0.0113, 0.8573, 0.0291], ["O", 0.4701, 0.3117, 0.2955], ["O", 0.5676, 0.0484, 0.3228], ["O", 0.9707, 0.2385, 0.8293], ["Hf", 0.6731, 0.1566, 0.4458], ["Hf", 0.4919, 0.9355, 0.4399], ["O", 0.1672, 0.3993, 0.1838], ["Hf", 0.9911, 0.3789, 0.2526], ["O", 0.4736, 0.5529, 0.5068], ["N", 0.6171, 0.7468, 0.0346], ["N", 0.1884, 0.3369, 0.9195], ["Hf", 0.8281, 0.3967, 0.522], ["Ga", 0.8524, 0.9292, 0.3472], ["N", 0.3508, 0.7924, 0.9809], ["Ga", 0.0267, 0.3501, 0.7283], ["Hf", 0.0396, 0.0173, 0.1407], ["Hf", 0.7795, 0.833, 0.0471], ["Hf", 0.788, 0.2255, 0.7675], ["O", 0.1498, 0.1267, 0.0432], ["Hf", 0.7692, 0.1244, 0.1105], ["N", 0.8512, 0.77, 0.3905], ["O", 0.5349, 0.547, 0.8592], ["Hf", 0.3226, 0.426, 0.8223], ["Hf", 0.6886, 0.9663, 0.7121], ["Hf", 0.2814, 0.2822, 0.2727], ["O", 0.6032, 0.4523, 0.071], ["Hf", 0.175, 0.812, 0.9231], ["O", 0.3492, 0.2354, 0.1121], ["O", 0.9902, 0.6745, 0.6536], ["O", 0.1487, 0.4564, 0.7128], ["O", 0.8562, 0.6947, 0.1395], ["O", 0.1224, 0.2779, 0.3727], ["N", 0.4401, 0.2946, 0.875], ["O", 0.3497, 0.5798, 0.7201], ["O", 0.0057, 0.4623, 0.4965], ["O", 0.6958, 0.6293, 0.6539], ["N", 0.8503, 0.965, 0.187], ["O", 0.8074, 0.4422, 0.2076], ["N", 0.5041, 0.1904, 0.5222], ["O", 0.6588, 0.3615, 0.4254], ["O", 0.6185, 0.5586, 0.2893], ["O", 0.4576, 0.9144, 0.1653], ["Hf", 0.0035, 0.6452, 0.4661], ["N", 0.8418, 0.0563, 0.7519], ["O", 0.7668, 0.2334, 0.5852], ["Hf", 0.95, 0.9739, 0.8681], ["O", 0.8123, 0.5814, 0.8886], ["O", 0.7279, 0.2063, 0.2707], ["O", 0.6788, 0.9906, 0.0247], ["O", 0.0938, 0.7837, 0.3784], ["O", 0.987, 0.5772, 0.2885], ["O", 0.7865, 0.8295, 0.6406], ["O", 0.0591, 0.0462, 0.3234], ["O", 0.3586, 0.808, 0.3543], ["O", 0.2388, 0.8065, 0.7245], ["O", 0.9013, 0.2933, 0.3959], ["O", 0.3136, 0.0976, 0.3019], ["O", 0.5911, 0.2112, 0.107], ["Hf", 0.51, 0.8912, 0.9711], ["Hf", 0.2246, 0.981, 0.6784], ["O", 0.1307, 0.6415, 0.8777], ["N", 0.9828, 0.434, 0.0421], ["O", 0.5606, 0.3889, 0.6595], ["N", 0.1224, 0.9685, 0.8298], ["Hf", 0.5344, 0.5595, 0.6856], ["O", 0.1113, 0.0118, 0.5397], ["Hf", 0.5005, 0.6045, 0.0246], ["Hf", 0.0299, 0.2582, 0.9936], ["Hf", 0.1586, 0.5031, 0.0286], ["Ga", 0.5794, 0.3064, 0.9656], ["N", 0.1738, 0.8942, 0.193], ["O", 0.8707, 0.4002, 0.6986], ["O", 0.628, 0.9944, 0.5469], ["O", 0.9205, 0.0918, 0.9993], ["Hf", 0.0053, 0.1503, 0.4623], ["O", 0.5594, 0.8882, 0.802], ["O", 0.3092, 0.4056, 0.4057], ["Hf", 0.2013, 0.9365, 0.3813], ["Hf", 0.4562, 0.0936, 0.1781], ["O", 0.4257, 0.0557, 0.995]]}, "structure_after_r2scan": {"lattice_angstrom": [[11.05, -0.04, -0.073], [-0.04, 11.152, 0.036], [-0.073, 0.036, 11.41]], "sites_fractional": [["Hf", 0.7878, 0.6142, 0.2897], ["O", 0.8228, 0.8375, 0.8619], ["O", 0.3322, 0.523, 0.9838], ["Hf", 0.8014, 0.4665, 0.0113], ["Hf", 0.3253, 0.7953, 0.1643], ["O", 0.8068, 0.5711, 0.4658], ["O", 0.3395, 0.3444, 0.6253], ["Hf", 0.6328, 0.3588, 0.2379], ["O", 0.6191, 0.1417, 0.7591], ["O", 0.4175, 0.6378, 0.1896], ["N", 0.5865, 0.7753, 0.4326], ["O", 0.96, 0.2187, 0.1668], ["O", 0.184, 0.5975, 0.5235], ["N", 0.7523, 0.3031, 0.9412], ["Hf", 0.4756, 0.6522, 0.3658], ["Ga", 0.7318, 0.744, 0.5098], ["Hf", 0.1819, 0.6402, 0.6965], ["O", 0.8436, 0.0557, 0.4429], ["Hf", 0.8404, 0.6913, 0.7521], ["Hf", 0.1834, 0.4022, 0.5278], ["O", 0.166, 0.6633, 0.1216], ["Hf", 0.465, 0.2119, 0.6955], ["Hf", 0.0366, 0.7496, 0.1962], ["Hf", 0.3004, 0.1746, 0.9449], ["O", 0.3227, 0.1089, 0.7578], ["O", 0.0768, 0.2556, 0.5966], ["O", 0.3325, 0.9471, 0.5271], ["Hf", 0.4772, 0.3618, 0.4817], ["N", 0.0065, 0.859, 0.028], ["O", 0.4701, 0.3044, 0.2956], ["O", 0.5664, 0.0473, 0.3243], ["O", 0.9716, 0.2365, 0.8278], ["Hf", 0.6756, 0.156, 0.444], ["Hf", 0.4925, 0.9343, 0.441], ["O", 0.1673, 0.401, 0.1848], ["Hf", 0.9896, 0.3778, 0.2498], ["O", 0.4797, 0.5526, 0.5112], ["N", 0.6184, 0.7474, 0.029], ["N", 0.1859, 0.3407, 0.9239], ["Hf", 0.83, 0.3975, 0.5226], ["Ga", 0.8548, 0.9285, 0.3448], ["N", 0.3473, 0.795, 0.9826], ["Ga", 0.0285, 0.3467, 0.7252], ["Hf", 0.0394, 0.0194, 0.1419], ["Hf", 0.7846, 0.8341, 0.0433], ["Hf", 0.7853, 0.2283, 0.7629], ["O", 0.1451, 0.1238, 0.0356], ["Hf", 0.7689, 0.1223, 0.1128], ["N", 0.8558, 0.7695, 0.3911], ["O", 0.5302, 0.538, 0.8618], ["Hf", 0.3251, 0.4319, 0.8324], ["Hf", 0.6877, 0.9641, 0.7117], ["Hf", 0.2806, 0.2829, 0.2731], ["O", 0.6034, 0.4537, 0.0736], ["Hf", 0.1714, 0.8094, 0.9209], ["O", 0.3434, 0.2334, 0.1133], ["O", 0.9916, 0.6765, 0.6518], ["O", 0.1541, 0.4521, 0.7127], ["O", 0.8528, 0.6983, 0.1463], ["O", 0.1241, 0.2782, 0.3742], ["N", 0.4387, 0.2939, 0.8742], ["O", 0.3522, 0.5796, 0.7212], ["O", 0.0065, 0.464, 0.5047], ["O", 0.6975, 0.627, 0.662], ["N", 0.85, 0.9642, 0.1867], ["O", 0.8062, 0.4431, 0.2079], ["N", 0.5031, 0.1882, 0.5223], ["O", 0.6603, 0.357, 0.424], ["O", 0.6149, 0.5542, 0.292], ["O", 0.4583, 0.9171, 0.1617], ["Hf", 0.0054, 0.6461, 0.4678], ["N", 0.8401, 0.0587, 0.7499], ["O", 0.7752, 0.23, 0.5812], ["Hf", 0.9485, 0.9816, 0.8685], ["O", 0.8207, 0.5879, 0.8913], ["O", 0.7286, 0.2047, 0.2698], ["O", 0.679, 0.9906, 0.0239], ["O", 0.0983, 0.781, 0.3793], ["O", 0.9858, 0.5754, 0.2942], ["O", 0.7858, 0.829, 0.638], ["O", 0.056, 0.045, 0.3243], ["O", 0.3609, 0.8097, 0.3509], ["O", 0.2391, 0.8046, 0.7281], ["O", 0.9017, 0.2977, 0.3946], ["O", 0.3119, 0.095, 0.3022], ["O", 0.5915, 0.214, 0.1054], ["Hf", 0.5102, 0.894, 0.9701], ["Hf", 0.2229, 0.979, 0.6773], ["O", 0.1293, 0.6368, 0.877], ["N", 0.9792, 0.4332, 0.0476], ["O", 0.5689, 0.383, 0.6599], ["N", 0.1202, 0.9652, 0.8255], ["Hf", 0.5369, 0.5523, 0.688], ["O", 0.1113, 0.0125, 0.5379], ["Hf", 0.5003, 0.6048, 0.025], ["Hf", 0.0247, 0.2597, 0.992], ["Hf", 0.1548, 0.5038, 0.0299], ["Ga", 0.5805, 0.3078, 0.9636], ["N", 0.1705, 0.894, 0.1966], ["O", 0.8709, 0.4007, 0.6979], ["O", 0.6271, 0.9925, 0.5476], ["O", 0.9144, 0.0946, 0.9998], ["Hf", 0.0049, 0.151, 0.461], ["O", 0.5545, 0.8921, 0.8034], ["O", 0.312, 0.4098, 0.4019], ["Hf", 0.2015, 0.9369, 0.3825], ["Hf", 0.4555, 0.0958, 0.1793], ["O", 0.4272, 0.0598, 0.9961]]}, "run_times": ["r²SCAN and HSE06 on the channel's crystal in our DFT code (8 atoms): 15 s on 16 vCPUs (AMD EPYC).", "melt, quench and vibrations of the glass with PET-MAD, 6 runs (108 atoms): 1,229 to 2,431 s each on 4 vCPUs (AMD EPYC, Intel Xeon).", "r²SCAN relaxation of the glass in our DFT code, 6 runs (108 atoms): 190 to 1,023 s each on 16 vCPUs (AMD EPYC, Intel Xeon).", "levels of the glass in our DFT code, once with HSE06 and twice with dielectric-dependent PBE0, 6 runs (108 atoms): 527 to 1,532 s each on 16 vCPUs (AMD EPYC, Intel Xeon).", "melt and quench of the insulator on the channel with PET-MAD, 10 runs (218 atoms): 523 to 1,389 s each on 16 vCPUs (AMD EPYC, Intel Xeon).", "r²SCAN relaxation of the stack in our DFT code, 10 runs (218 atoms): 159 to 808 s each on 16 vCPUs (Intel Xeon)."]}